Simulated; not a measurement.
{"formula": "Co2Te5", "space_group": "C2/c", "property": "orbital make-up of the electronic states", "method": {"name": "r²SCAN, with Löwdin's projections of the states", "program": "our DFT code", "known_error": "In our tests on 61 crystals, our DFT code and VASP agreed within 0.05 eV on a centre and 1 point on a share nine times in ten, but another choice of orbitals often changes a share by 10 to 60% of itself, and typically moves a centre by 0.1 eV, or by 0.3 for an early metal's d and 0.7 for a metal's p."}, "notes": ["Our DFT code projects the states on free atoms' orbitals, made orthogonal by Löwdin's method, and our own script averages over energy, so counts and shares are approximate.", "A shell's centre is the mean energy of the middle 80% of its filled states, over all its element's atoms, and its marks are the means around their 10% and 90% points. Its count includes its share of the bonds, so a formally empty shell has one too.", "Energies are from the Fermi level, and states are counted down to −12 eV, or −17 for Te 5s and Te 5p. A shell may have gaps between its marks, so its centre is a mean and needn't be a level. Weight in a distant band can pull a mark far out, and the centre too.", "Densities of states are of both spins, and are converged to about 5%, except beside narrow peaks and in dips. Those at the Fermi level are averaged over about 0.1 eV, so beside a steep edge they take in its tail.", "The rest of the states lies in shells that aren't named, such as most elements' outer s, or in no orbital, as between the atoms. Most metals' empty p shells aren't projected on, so their neighbours' counts and shares take in part of that weight.", "These states are calculated without spin–orbit coupling, which would split Te 5p.", "The remaining notes are on the crystal's structure and ground state.", "r²SCAN can give a metal moments that are too large, or that the real one lacks, and can choose the wrong order."], "structure": {"cell": {"a": 16.125, "b": 6.357, "c": 6.425, "beta": 97.85}, "sites": [["Co", "8f", 0.152, 0.2512, 0.2898], ["Te", "4e", 0, 0.421, 0.25], ["Te", "8f", 0.1052, 0.1033, 0.9194], ["Te", "8f", 0.1956, 0.3807, 0.6659]], "relaxed_in": "r²SCAN", "starting_structure": "a calculated one from the Alexandria database"}, "values": {"filled_shells": {"Co 3d": {"electrons_per_atom": 8.0, "centre_eV": -2.05, "lower_mark_eV": -3.9, "upper_mark_eV": -1.0}, "Te 5s": {"electrons_per_atom": 1.9, "centre_eV": -11.87, "lower_mark_eV": -13.6, "upper_mark_eV": -7.7}, "Te 5p": {"electrons_per_atom": 4.1, "centre_eV": -3.71, "lower_mark_eV": -6.6, "upper_mark_eV": -1.2}}, "states_at_the_fermi_level_per_eV_per_atom": 0.36, "mean_states_per_eV_per_atom_in_ranges_from_the_fermi_level": {"−1.5 to 0 eV": 0.72, "−0.3 to 0 eV": 0.35, "0 to 0.3 eV": 0.37, "0 to 1.5 eV": 0.68}, "shares_at_the_fermi_level_percent": {"Te 5p": 58, "Co 3d": 35, "Te 5s": 4, "the rest": 3}, "states_at_the_fermi_level_per_eV_per_atom_of_its_element": {"Co 3d": 0.43, "Te 5s": 0.022, "Te 5p": 0.29}}, "ground_state": {"method": "r²SCAN", "program": "our DFT code", "energy_above_hull_meV_per_atom": 53, "magnetic_order": "ferromagnetic"}, "notes_on_the_results": {"notes": ["Within 1.5 eV of the Fermi level the density of states, per eV and atom and averaged over about 0.1 eV, is highest (1.66) at the lower end of that range. Within 1.5 eV of the Fermi level it is lowest (0.33) at −0.10 eV."]}, "run_times": {"this_property": ["Our DFT code, r²SCAN single point with density of states (14 atoms, 6×6×6 k-mesh, 11×11×11 k-mesh for the density of states, spin-polarised): 4.0 min on 16 vCPUs (Intel Xeon)."]}}